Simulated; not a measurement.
{"formula": "MgPdAg", "space_group": "P6_3/mmc", "property": "relaxed structure and formation energy", "method": {"name": "r²SCAN", "program": "dft", "known_error": "On alloys and other crystals with few anions or none in our tests, it missed measured formation enthalpies by 0.05 eV per atom and volumes by 1.5% on average. Its competing phases and elements may have used any of our builds. Put on one zero, their energies agreed within 0.13 meV per atom in nine of ten, but about one magnetic run in fifty ended in another state."}, "notes": ["A learned potential took the relaxation's first steps, and DFT finished it. No distortion of lower symmetry was looked for, except any that an order of spins or orbitals brings, so the crystal may be unstable against one.", "The hull is built from a list of measured and predicted phases of these elements, in the same method. Most of those were relaxed by a learned potential and then loosely by DFT, which in a few left the potential's cell as it was.", "In our tests the cohesive energies of 22 transition metals missed by 0.4 eV per atom on average, and a compound carries its elements' errors in proportion.", "The states at the Fermi level are averaged over about 0.1 eV.", "The formation energy is relative to hcp Mg, fcc Pd (ferromagnetic in r²SCAN, unlike the real metal; the moments lower that metal by about 10 meV per Pd atom) and fcc Ag.", "Our list of phases has no other structure of this formula, so none was compared."], "values": {"formation_energy_eV_per_atom": -0.397, "energy_above_hull_meV_per_atom": 81, "cohesive_energy_eV_per_atom": 3.29, "band_gap_eV": 0.0, "states_at_fermi_level_per_eV_per_atom": 0.31, "unenhanced_sommerfeld_coefficient_mJ_per_K2_per_mol_of_atoms": 0.72, "density_g_per_cm3": 8.03, "volume_Å3_per_atom": 16.44, "magnetic_order": "none", "dimensions_of_bonding": 3, "is_polar": false, "nearest_neighbours_Å": {"Mg–Pd": 2.63, "Ag–Ag": 2.75}, "neighbours": {"Mg": "5 Pd (3 at 2.63 and 2 at 2.75 Å) and 6 Ag at 2.96 Å", "Pd": "5 Mg (3 at 2.63 and 2 at 2.75 Å) and 6 Ag at 2.96 Å", "Ag": "2 Ag at 2.75 Å, 6 Mg at 2.96 Å and 6 Pd at 2.96 Å"}, "shortest_distances_of_other_pairs_Å": {"Mg–Mg": 3.8, "Pd–Pd": 3.8}, "lowest_mixture_of_other_formulas": [{"formula": "MgPd", "space_group": "Pm-3m", "share_of_atoms": 0.667, "formation_energy_eV_per_atom": -0.717, "structure_is_from": "the Materials Project"}, {"formula": "Ag", "share_of_atoms": 0.333}], "energy_above_that_mixture_meV_per_atom": 81}, "structure": {"cell": {"a": 4.548, "c": 5.507}, "sites": [["Mg", "2c", "1/3", "2/3", 0.25], ["Pd", "2d", "1/3", "2/3", 0.75], ["Ag", "2a", 0, 0, 0]], "relaxed_in": "r²SCAN", "before_relaxation": {"source": "a calculated one from the Alexandria database", "space_group": "P6_3/mmc", "cell": {"a": 4.592, "c": 5.567}, "sites": [["Mg", "2c", "1/3", "2/3", 0.25], ["Pd", "2d", "1/3", "2/3", 0.75], ["Ag", "2a", 0, 0, 0]]}}, "notes_on_the_results": {"notes": ["No lower state came from starting with parallel spins."]}, "run_times": {"relaxation_and_ground_state": ["The learned potential PET-MAD, first guess at the structure, which DFT may not use (6 atoms): 14 s on 4 vCPUs (AMD EPYC).", "r²SCAN single point, 5 runs (6 atoms): from 9 s (100 k-points, spin-polarised) to 33 s (1,089 k-points) on 4 vCPUs (Intel Xeon), summing to 83 s.", "r²SCAN relaxation (6 atoms, 448 k-points, 5 steps): 18 s on 4 vCPUs (Intel Xeon).", "r²SCAN relaxation (6 atoms, 1,089 k-points, 4 steps): 6 s on 16 vCPUs (Intel Xeon).", "r²SCAN single point with band energies (6 atoms, 567 k-points, bands at 201 k-points): 21 s on 4 vCPUs (Intel Xeon).", "Together these used 11 vCPU-minutes."]}}